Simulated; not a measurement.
{"formula": "AuScSnS3", "space_group": "Pnma", "property": "effective masses", "method": {"name": "r²SCAN without spin–orbit coupling or phonons, as the bare bands' conductivity masses, averaged over each edge's carriers at 300 K", "program": "The DFT code and BoltzTraP2 26.3.1", "known_error": "In our tests against HSE06 with spin–orbit coupling, r²SCAN's mean masses were 8% off for the electrons of 12 semiconductors and 13% off for the holes of nine, which were mostly too light."}, "notes": ["A carrier's mass is the harmonic mean over directions.", "The distance to the next band is the least at one k-point, among the states within 0.1 eV of the edge.", "Spin–orbit coupling on its heavy atoms can change the masses markedly.", "Coordinates of k are in the reciprocal axes of the conventional cell."], "caution": "The crystal's structure or ground state is in some doubt; see the notes after the results.", "structure": {"cell": {"a": 9.774, "b": 3.814, "c": 14.372}, "sites": [["Au", "4c", 0.1848, 0.25, 0.145], ["Sc", "4c", 0.1549, 0.25, 0.4577], ["Sn", "4c", 0.0329, 0.25, 0.7997], ["S", "4c", 0.0055, 0.25, 0.606], ["S", "4c", 0.1716, 0.25, 0.9852], ["S", "4c", 0.2785, 0.25, 0.2929]], "relaxed_in": "r²SCAN", "starting_structure": "a calculated one from the Open Quantum Materials Database"}, "values": {"electron_mass_mₑ": 0.46, "electron_masses_by_direction_mₑ": {"along a": 0.29, "along b": 0.37, "along c": 2.2}, "electron_density_of_states_mass_mₑ": 1.3, "effective_density_of_conduction_states_at_300_K_per_cm3": 3.6e+19, "conduction_bottom_at": "near k = (0, 0.45, 0)", "distance_to_the_next_conduction_band_eV": 0.0, "hole_mass_mₑ": 0.6, "hole_masses_by_direction_mₑ": {"along a": 0.29, "along c": 1.2, "along b": 1.3}, "hole_density_of_states_mass_mₑ": 1.1, "effective_density_of_valence_states_at_300_K_per_cm3": 3.1e+19, "valence_top_at": "near k = (0.13, 0.01, 0.02)", "distance_to_the_next_valence_band_eV": 0.02}, "ground_state": {"method": "r²SCAN", "program": "dft", "energy_above_hull_meV_per_atom": 31, "magnetic_order": "none"}, "notes_on_the_results": {"notes": ["The remaining notes are on the crystal's structure and ground state.", "In r²SCAN, a gap as narrow as this crystal's is often half the real one, or less."]}, "run_times": {"this_property": ["r²SCAN single point with band energies, 6 runs (24 atoms, 48 k-points): from 17 s (bands at 28 k-points) to 81 s (bands at 320 k-points) on 16 vCPUs, summing to 5.4 min.", "r²SCAN single point with band energies (24 atoms, 48 k-points, bands at 1 k-point): 18 s on 4 vCPUs (Intel Xeon).", "BoltzTraP2, band interpolation and Boltzmann transport (24 atoms, 4 bands, 640 irreducible k-points): 11 s on 4 vCPUs (AMD EPYC).", "Together these used 89 vCPU-minutes."]}}